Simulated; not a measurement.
{"formula": "(N2H6)Br2·2H2O", "space_group": "P2_1/c", "property": "relaxed structure and formation energy", "method": {"name": "r²SCAN+rVV10", "program": "dft", "known_error": "On molecular and organic crystals with hydrogen in our tests, none with a Hubbard U, it put 14 formation energies 0.1 eV per atom below their measured enthalpies, and made volumes 5% too small, on average. Its competing phases and elements may have used any of our builds. Put on one zero, their energies agreed within 0.13 meV per atom in nine of ten, but about one magnetic run in fifty ended in another state."}, "notes": ["The hull is built from a list of measured and predicted phases of these elements, in the same method. Most of those were relaxed by a learned potential and then loosely by DFT, which in a few left the potential's cell as it was.", "The formation energy leaves out zero-point energy, which matters with so much hydrogen, and in our tests those of compounds rich in N–H bonds lay 0.06 to 0.19 eV per atom below their measured enthalpies.", "The cohesive energy is relative to free atoms, and not to free molecules.", "A label such as H1 counts that element's sites, in the structure's order.", "The relaxed crystal is itself among the listed phases, one from the Materials Project.", "In a crystal of molecules, the gap in r²SCAN+rVV10 was typically 35 to 45% narrower than by G₀W₀ in our tests."], "caution": "Some of these results are doubtful; see the notes after them.", "values": {"formation_energy_eV_per_atom": -0.663, "energy_above_hull_meV_per_atom": 87, "cohesive_energy_eV_per_atom": 3.26, "band_gap_eV": 5.05, "gap_is_direct": true, "least_direct_gap_eV": 5.05, "density_g_per_cm3": 2.34, "volume_Å3_per_atom": 10.22, "magnetic_order": "none", "dimensions_of_bonding": 0, "is_polar": false, "nearest_neighbours_Å": {"H–O": 0.98, "N–H": 1.05, "H–Br": 2.21}, "neighbours": {"N": "3 H (2 at 1.05 and 1 at 1.06 Å) and 1 N at 1.44 Å", "H1 and H2": "1 N at 1.05 to 1.06 Å, facing 1 O at 1.67 to 1.71 Å (N–H···O 173 to 174°)", "H3": "1 N at 1.05 Å, facing 1 Br at 2.21 Å (N–H···Br 158°)", "H4": "1 O at 0.99 Å, facing 1 Br at 2.24 Å (O–H···Br 177°)", "H5": "1 O at 0.98 Å, facing 1 Br at 2.33 Å (O–H···Br 159°)", "O": "2 H at 0.98 and 0.99 Å (105° apart)", "Br": "2 H at 2.21 and 2.24 Å (97° apart)"}, "lowest_mixture_of_other_formulas": [{"formula": "NH4Br", "space_group": "P-43m", "share_of_atoms": 0.5, "formation_energy_eV_per_atom": -0.6, "structure_is_from": "the Materials Project"}, {"formula": "(H3O)Br·2H2O", "space_group": "Cc", "share_of_atoms": 0.458, "formation_energy_eV_per_atom": -0.978, "structure_is_from": "the Materials Project"}, {"formula": "N2", "space_group": "P4_2/mnm", "share_of_atoms": 0.042, "formation_energy_eV_per_atom": -0.047, "structure_is_from": "the Materials Project"}], "energy_above_that_mixture_meV_per_atom": 87}, "measured": ["Measured: volume 10.50 Å³/atom (223 K, diffraction)."], "structure": {"cell": {"a": 6.586, "b": 6.984, "c": 7.879, "beta": 115.57}, "sites": [["N", "4e", 0.0649, 0.0204, 0.4482], ["H", "4e", 0.0429, 0.5791, 0.184], ["H", "4e", 0.1395, 0.6062, 0.9291], ["H", "4e", 0.1868, 0.1224, 0.5248], ["H", "4e", 0.2616, 0.5889, 0.4852], ["H", "4e", 0.3734, 0.6945, 0.3726], ["O", "4e", 0.2297, 0.6803, 0.381], ["Br", "4e", 0.3362, 0.1292, 0.2121]], "relaxed_in": "r²SCAN+rVV10", "before_relaxation": {"source": "a calculated one from the Materials Project", "space_group": "P2_1/c", "cell": {"a": 6.77, "b": 7.068, "c": 7.953, "beta": 111.57}, "sites": [["N", "4e", 0.0601, 0.0183, 0.4427], ["H", "4e", 0.0461, 0.5715, 0.1854], ["H", "4e", 0.1337, 0.6079, 0.9241], ["H", "4e", 0.1746, 0.1241, 0.5074], ["H", "4e", 0.2493, 0.5734, 0.4694], ["H", "4e", 0.3647, 0.6732, 0.3537], ["O", "4e", 0.225, 0.6666, 0.3689], ["Br", "4e", 0.3233, 0.14, 0.1871]]}}, "notes_on_the_results": {"notes": ["DFT reaches this structure both by itself and after a learned potential has taken the relaxation's first steps. No distortion of lower symmetry was looked for, except any that an order of spins or orbitals brings, so the crystal may be unstable against one.", "The strongest bonds, judged by their lengths, form separate N₂H₆ and H₂O groups and single Br atoms, and the shortest contact between those is H–O at 1.67 Å. Between atoms other than H it is N–O at 2.72 Å.", "The formation energy is relative to N₂ molecules, H₂ molecules, O₂ molecules and solid Br₂.", "Learned potentials relaxed some other structures of this formula and put them higher, and DFT didn't calculate them, so one may still be lower.", "No moments survive from a start with parallel spins.", "The band gap is direct, at Γ. The valence bands are as high at a point near k = (0.26, 0, −0.07), to within 0.01 eV. Here k is in the reciprocal axes of the conventional cell."]}, "run_times": {"relaxation_and_ground_state": ["The learned potential PET-MAD, first guess at the structure, which DFT may not use (32 atoms): 16 s on 4 vCPUs (AMD EPYC).", "r²SCAN+rVV10 single point, 2 runs (32 atoms, spin-polarised): 6 s (36 k-points) and 6 s (30 k-points) on 16 vCPUs (AMD EPYC).", "r²SCAN+rVV10 relaxation, 4 runs (32 atoms): from 9 s (3×3×3 k-mesh, 5 steps) to 14 s (36 k-points, 9 steps) on 16 vCPUs (AMD EPYC), summing to 42 s.", "r²SCAN+rVV10 single point with band energies, 2 runs (32 atoms, 36 k-points): 6 s (bands at 22 k-points) and 11 s (bands at 93 k-points) on 16 vCPUs (AMD EPYC).", "Together these used 20 vCPU-minutes."]}}